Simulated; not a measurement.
{"formula": "Sb(SH)S", "space_group": "Pnma", "property": "orbital make-up of the electronic states", "method": {"name": "r²SCAN+rVV10, with Löwdin's projections of the states", "program": "our DFT code", "known_error": "In our tests on 61 crystals, our DFT code and VASP agreed within 0.05 eV on a centre and 1 point on a share nine times in ten, but another choice of orbitals often changes a share by 10 to 60% of itself, and typically moves a centre by 0.1 eV, or by 0.3 for an early metal's d and 0.7 for a metal's p."}, "notes": ["Our DFT code projects the states on free atoms' orbitals, made orthogonal by Löwdin's method, and our own script averages over energy, so counts and shares are approximate.", "A shell's centre is the mean energy of the middle 80% of its filled states, over all its element's atoms, and its marks are the means around their 10% and 90% points. Its count includes its share of the bonds, so a formally empty shell has one too.", "Energies are from the valence-band top, and states are counted down to −12 eV, or −17 for Sb 5s, Sb 5p and S 3p. A shell may have gaps between its marks, so its centre is a mean and needn't be a level. Weight in a distant band can pull a mark far out, and the centre too.", "The shares of the highest filled and the lowest empty state are means over any states that are degenerate with them. Those within 0.3 eV can differ, since a flatter band nearby can outweigh that state.", "The rest of the states lies in shells that aren't named, such as most elements' outer s, or in no orbital, as between the atoms.", "These states are calculated without spin–orbit coupling, which would split Sb 5p.", "The remaining notes are on the crystal's structure and ground state.", "The gap in r²SCAN+rVV10 is typically 20 to 30% too narrow, by our tests."], "caution": "The crystal's structure or ground state is in some doubt; see the notes after the results.", "values": {"filled_shells": {"Sb 5s": {"electrons_per_atom": 1.9, "centre_eV": -7.81, "lower_mark_eV": -12.7, "upper_mark_eV": -0.8}, "Sb 5p": {"electrons_per_atom": 2.3, "centre_eV": null, "lower_mark_eV": null, "upper_mark_eV": -1.5}, "H 1s": {"electrons_per_atom": 0.5, "centre_eV": -5.29, "lower_mark_eV": -6.5, "upper_mark_eV": -3.5}, "S 3p": {"electrons_per_atom": 4.6, "centre_eV": -2.76, "lower_mark_eV": -6.2, "upper_mark_eV": -0.7}}, "shares_within_0.3_eV_of_the_valence_band_top_percent": {"S 3p": 75, "Sb 5s": 16, "Sb 5p": 8, "the rest": 2}, "shares_within_0.3_eV_of_the_conduction_band_bottom_percent": {"Sb 5p": 61, "S 3p": 18, "Sb 5s": 2, "H 1s": 2, "the rest": 16}, "shares_of_the_highest_filled_state_percent": {"S 3p": 67, "Sb 5p": 16, "Sb 5s": 16, "the rest": 1}, "shares_of_the_lowest_empty_state_percent": {"Sb 5p": 64, "S 3p": 14, "Sb 5s": 2, "H 1s": 2, "the rest": 19}}, "structure": {"cell": {"a": 8.409, "b": 3.913, "c": 9.829}, "sites": [["Sb", "4c", 0.1028, 0.25, 0.1463], ["H", "4c", 0.4063, 0.25, 0.8984], ["S", "4c", 0.0278, 0.25, 0.6917], ["S", "4c", 0.3361, 0.25, 0.4558]], "relaxed_in": "r²SCAN+rVV10", "starting_structure": "a calculated one from the Alexandria database"}, "ground_state": {"method": "r²SCAN+rVV10", "program": "our DFT code", "energy_above_hull_meV_per_atom": 0, "magnetic_order": "none"}, "notes_on_the_results": {"notes": ["Part of Sb 5p lies far down, among the s bands, which pull its lower mark down to −11.8 eV, and can pull its centre too, which comes out at −4.19 eV, so neither is given as a value.", "The remaining notes are on the crystal's structure and ground state.", "The crystal's relaxation moved far from the starting structure."]}, "run_times": {"this_property": ["Our DFT code, r²SCAN+rVV10 single point with density of states (16 atoms, 63 k-points, 588-point k-mesh for the density of states): 37 s on 16 vCPUs (Intel Xeon)."]}}